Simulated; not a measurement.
{"formula": "BiTeI", "space_group": "P3m1", "property": "orbital make-up of the electronic states", "method": {"name": "r²SCAN+rVV10, with Löwdin's projections of the states", "program": "our DFT code", "known_error": "In our tests on 61 crystals, our DFT code and VASP agreed within 0.05 eV on a centre and 1 point on a share nine times in ten, but another choice of orbitals often changes a share by 10 to 60% of itself, and typically moves a centre by 0.1 eV, or by 0.3 for an early metal's d and 0.7 for a metal's p."}, "notes": ["Our DFT code projects the states on free atoms' orbitals, made orthogonal by Löwdin's method, and our own script averages over energy, so counts and shares are approximate.", "A shell's centre is the mean energy of the middle 80% of its filled states, over all its element's atoms, and its marks are the means around their 10% and 90% points. Its count includes its share of the bonds, so a formally empty shell has one too.", "Energies are from the valence-band top, and states are counted down to −17 eV. A shell may have gaps between its marks, so its centre is a mean and needn't be a level. Weight in a distant band can pull a mark far out, and the centre too.", "The shares of the highest filled and the lowest empty state are means over any states that are degenerate with them. Those within 0.3 eV can differ, since a flatter band nearby can outweigh that state.", "The rest of the states lies in shells that aren't named, such as most elements' outer s, or in no orbital, as between the atoms.", "These states are calculated without spin–orbit coupling, which would split Bi 6p, I 5p and Te 5p, and could mix or swap the make-up of the band edges.", "The remaining notes are on the crystal's structure and ground state.", "The ground state's two gaps alone don't show whether spin–orbit coupling has inverted the bands.", "Without spin–orbit coupling, the gap in r²SCAN+rVV10 of a compound of Pb, Bi or Po can be far wider than the real one, as it is in PbTe and Bi₂Te₃.", "With spin–orbit coupling a gap in r²SCAN+rVV10 is usually too narrow, unless the bands are inverted, so it needn't be nearer the real one than the gap without."], "structure": {"cell": {"a": 4.357, "c": 7.012}, "sites": [["Bi", "1a", 0, 0, 0], ["Te", "1b", "1/3", "2/3", 0.2426], ["I", "1c", "2/3", "1/3", 0.7005]], "relaxed_in": "r²SCAN+rVV10", "starting_structure": "a calculated one from the Materials Project"}, "values": {"filled_shells": {"Bi 6s": {"electrons_per_atom": 2.0, "centre_eV": -10.46, "lower_mark_eV": -12.8, "upper_mark_eV": -4.4}, "Bi 6p": {"electrons_per_atom": 2.5, "centre_eV": null, "lower_mark_eV": null, "upper_mark_eV": -1.4}, "Te 5s": {"electrons_per_atom": 1.9, "centre_eV": -10.36, "lower_mark_eV": -12.0, "upper_mark_eV": -7.3}, "Te 5p": {"electrons_per_atom": 4.3, "centre_eV": -1.89, "lower_mark_eV": -4.5, "upper_mark_eV": -0.6}, "I 5p": {"electrons_per_atom": 5.3, "centre_eV": -2.03, "lower_mark_eV": -3.7, "upper_mark_eV": -0.8}}, "shares_within_0.3_eV_of_the_valence_band_top_percent": {"Te 5p": 57, "I 5p": 26, "Bi 6s": 9, "Bi 6p": 5, "Te 5s": 1, "the rest": 2}, "shares_within_0.3_eV_of_the_conduction_band_bottom_percent": {"Bi 6p": 68, "I 5p": 10, "Te 5p": 8, "Te 5s": 7, "the rest": 7}, "shares_of_the_highest_filled_state_percent": {"Te 5p": 65, "I 5p": 20, "Bi 6s": 11, "the rest": 3}, "shares_of_the_lowest_empty_state_percent": {"Bi 6p": 72, "Te 5s": 10, "I 5p": 9, "Te 5p": 1, "the rest": 8}}, "ground_state": {"method": "r²SCAN+rVV10", "program": "our DFT code", "energy_above_hull_meV_per_atom": 0, "magnetic_order": "none"}, "notes_on_the_results": {"notes": ["Part of Bi 6p lies far down, among the s bands, which pull its lower mark down to −8.9 eV, and can pull its centre too, which comes out at −3.34 eV, so neither is given as a value."]}, "run_times": {"this_property": ["Our DFT code, r²SCAN+rVV10 single point with density of states (3 atoms, 196 k-points, 1,800-point k-mesh for the density of states): 19 s on 4 vCPUs (AMD EPYC)."]}}